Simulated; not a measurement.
{"film": "amorphous ZnSnO₃", "guest": "Mn", "charge": "+3", "method": "Plane-wave PAW DFT in our DFT code, at Γ, in fixed periodic cells with one added atom of the guest. Many starts were proposed by a learned potential, and r²SCAN found every structure here, with a cutoff of 330 eV, coarse grids and a held total spin. Energies are single points at those structures, with a free spin and the program's search for lower electronic states, in r²SCAN, r²SCAN+rVV10 and PBEsol at 570 eV, and in HSE06 and DD-PBE0 at 510 eV. (The cutoffs are smooth, and the program's warnings quote their upper ends, 10% higher.) Another method may prefer another site, spin or path than r²SCAN's. DD-PBE0 is PBE0 with 1/ε∞ of exact exchange, here 0.24. A full shell with a wide gap was tested for a magnetic state only in r²SCAN. There is no spin–orbit coupling, and no thermal or zero-point term. A cell's highest filled and lowest empty Kohn–Sham levels are given where they lie at the guest, shifted for its images, which can put them outside the gap.", "cells": "The film is modelled by 6 periodic cells, with no surface, which were chosen from 8 for a low energy and a wide gap. First the learned potential PET-MAD-S 1.6 quenched them from the melt at a median rate of about 60 K/ps, with springs to keep hot anions from pairing. r²SCAN, in an earlier build of our DFT code, then aged each by keeping whichever of over 100 local disturbances lowered it, and r²SCAN+rVV10 relaxed it to zero stress. This record uses 2 of them.", "check_against_measurements": "This film and charge haven't been checked. In the method's main check, which it missed, singly charged ions' barriers in SiO₂ and As₂Se₃ were about a quarter too low. Six looser comparisons were from 56% too low to 31% too high, and four disputed or doubtful measurements were missed by factors of 2 to 9.", "known_errors": "Cells' barriers scatter by a median 21% of their mean. A missed chain leaves a barrier too high, and a missed site too low. Searched twice as hard from another seed, 11 barriers under 2.8 eV moved by a mean of 7% (37% at worst). Higher ones are usually too high: 11 moved by a mean of 12% (39% at worst), mostly downwards. The RPA, at r²SCAN's structures, differed from 113 full shells' barriers by a mean of 4%, and VASP's r²SCAN from 14 barriers by 1%. In cells four times as large, 9 barriers at charge +1 moved by a mean of 1.4%, and 3 other saddles weren't found again. Real films have rarer and deeper traps, and other defects, than a few small cells do.", "film_alone": {"atoms_in_a_cell": {"O": 63, "Sn": 21, "Zn": 21}, "density_g_per_cm3": 6.42, "r²SCAN_permittivity_at_Γ_as_a_median_of_three_cells": {"static": 15.03, "optical": 4.12}, "gap_at_Γ_eV": {"r²SCAN": 1.27, "r²SCAN+rVV10": 1.23, "PBEsol": 0.72, "HSE06": 2.41, "DD-PBE0": 3.04}}, "definitions": "A cell's barrier is the highest top on the lowest chain of hops found that takes the guest from its lowest site to a site at least 10 Å away, and counts from the lowest site. The search, in r²SCAN, pulled the guest from the low sites in many directions, ran elastic bands between some of them, converged the saddles that mattered, and relaxed to both sides of each. The other methods were run only at the first site and r²SCAN's one or two highest tops, so they can miss their own highest. It's that atom's own barrier, with no field and no other defect. The charge is the whole cell's, and the barrier has no correction for its images. The film's strain energy is that of its atoms as they stand, with the guest taken away, over the untouched film. Its lasting change compares the last site with the first, each emptied and relaxed. Two of the film's atoms count as bonded up to 0.33 Å over their covalent radii's sum, unless both are Si, Ge, B or P and they share two or more N, O or C neighbours. A bond is listed as broken or made only if their distance also changes by over 0.5 Å, and a metal's contacts with metals, Si or Ge aren't listed.", "methods_spread_percent_of_r²SCAN's": 6, "methods_agree_on_the_cells'_order": true, "rates": {"about": "log₁₀ of the rate a second of such a move, from each method's mean barrier, with an assumed prefactor of 10¹³ a second, no field, and the film and the charge unchanged. An error of 0.2 eV is 1.5 powers of ten at 400 °C.", "100 °C": {"r²SCAN": -30.9, "r²SCAN+rVV10": -31.2, "PBEsol": -28.6, "HSE06": -29.9, "DD-PBE0": -30.1, "r²SCAN's_slowest_and_fastest_cells": [-41.0, -20.8]}, "400 °C": {"r²SCAN": -11.3, "r²SCAN+rVV10": -11.5, "PBEsol": -10.1, "HSE06": -10.8, "DD-PBE0": -10.9, "r²SCAN's_slowest_and_fastest_cells": [-16.9, -5.7]}}, "by_cell": {"cell 2": {"search": "9 paths that a learned potential proposed, 451 pulls and 6 bands met 266 sites and 43 converged saddles, in 21,191 force calls, of which the last 9,965 gained little or nothing.", "r²SCAN": {"lowest_site": {"film's_bonds_changed": {"broken": {"Sn–O": 3, "Zn–O": 10}, "made": {"Sn–O": 3, "Zn–O": 10}}, "neighbours_Å": "O 1.76, O 1.83, O 1.88, O 1.95, O 2.00, O 2.30", "guest's_Bader_charge_e": 1.96, "cell's_moment_μB": 2.0, "guest's_Hirshfeld_moment_μB": 2.69, "film's_strain_energy_eV": 6.14}, "highest_top": {"distance_from_the_lowest_site_Å": 7.7, "film's_bonds_changed_since_then": {"broken": {"Sn–O": 6, "Zn–O": 12}, "made": {"Sn–O": 5, "Zn–O": 12}}, "neighbours_Å": "O 1.72, O 1.87, O 1.88, O 1.95, O 2.06, Zn 2.38, Zn 2.52", "guest's_Bader_charge_e": 1.83, "cell's_moment_μB": 4.0, "guest's_Hirshfeld_moment_μB": 2.71, "film's_strain_energy_eV": 7.52, "atoms_within_3.6_Å_of_the_guest_xyz": "O 0.65 1.47 0.61; O -0.04 -1.75 0.64; O -1.72 0.63 0.44; O -0.73 -0.65 -1.69; O 1.86 -0.52 -0.72; Zn -1.87 -1.43 -0.37; Zn 1.51 -0.89 1.81; O 0.09 0.15 2.75; Zn -0.99 1.73 2.02; Zn 0.90 2.61 -0.91; Zn 0.86 0.33 -2.87; O -0.06 2.01 -2.51; Sn 1.98 -2.31 -1.68; O 3.07 0.52 1.58; O -2.33 -1.69 2.07"}, "hops": [{"top_eV": 3.51, "neighbours_at_the_top_Å": "O 1.82, O 1.84, O 1.84, O 1.90", "next_site_eV": 1.38, "neighbours_there_Å": "O 1.85, O 1.90, O 1.91, O 1.94, O 1.94, O 1.95", "guest_moves_Å": 4.0, "film's_largest_move_Å": 2.0, "lesser_sites_passed": 4}, {"top_eV": 2.86, "neighbours_at_the_top_Å": "O 1.87, O 1.96, O 1.98, O 2.04, O 2.45", "next_site_eV": 1.73, "neighbours_there_Å": "O 1.83, O 1.86, O 1.87, O 1.90, O 1.91", "guest_moves_Å": 3.7, "film's_largest_move_Å": 3.1, "lesser_sites_passed": 3}, {"top_eV": 3.74, "neighbours_at_the_top_Å": "O 1.78, O 1.99, O 2.05, O 2.06, O 2.17, O 2.34", "next_site_eV": 2.49, "guest_moves_Å": 2.6, "film's_largest_move_Å": 1.8, "lesser_sites_passed": 2}, {"top_eV": 4.0, "top_is": "the highest point of a pull or a band, as no saddle converged", "neighbours_at_the_top_Å": "O 1.72, O 1.87, O 1.88, O 1.95, O 2.06, Zn 2.38, Zn 2.52", "next_site_eV": 1.55, "neighbours_there_Å": "O 1.80, O 1.84, O 1.89, O 1.91, O 1.97, O 2.29", "guest_moves_Å": 2.1, "film's_largest_move_Å": 2.1, "lesser_sites_passed": 1}, {"top_eV": 3.75, "neighbours_at_the_top_Å": "O 1.76, O 1.78, O 1.82, O 2.09, O 2.23", "next_site_eV": 1.8, "neighbours_there_Å": "O 1.77, O 1.81, O 1.90, O 1.91, O 1.96, O 2.54", "guest_moves_Å": 3.5, "film's_largest_move_Å": 2.4, "lesser_sites_passed": 3}, {"top_eV": 2.71, "next_site_eV": 0.34, "neighbours_there_Å": "O 1.77, O 1.81, O 1.90, O 1.94, O 2.01, O 2.23", "guest_moves_Å": 3.8, "film's_largest_move_Å": 4.4, "lesser_sites_passed": 8}], "film's_bonds_changed_at_the_end": {"broken": {"Zn–O": 11, "Sn–O": 1}, "made": {"Zn–O": 12, "Sn–O": 1}}, "lasting_change_in_the_film_eV": 0.77}}}, "doubts": ["Some of these results are doubtful; see the notes after them."], "notes_on_the_results": {"doubts": ["At the lowest site in cell 2, in r²SCAN, r²SCAN+rVV10, PBEsol, HSE06 and DD-PBE0, an electron lies in the film, away from the guest.", "At the lowest site in cell 2, the state in HSE06 and DD-PBE0 has a moment of about 4 μB, but the structure was found with 2.", "At the lowest site in cell 2, the program questions the state or energy in HSE06 and DD-PBE0 (gap_may_close).", "At the highest top in cell 2, in r²SCAN, r²SCAN+rVV10 and PBEsol, an electron lies in the film, away from the guest.", "At the highest top in cell 2, the state in r²SCAN, r²SCAN+rVV10, HSE06 and DD-PBE0 has a moment of about 4 μB, but the structure was found with 2.", "At the highest top in cell 2, the program questions the state or energy in HSE06 and DD-PBE0 (changed_orbitals).", "The highest top in cell 2 is the highest point of a pull or a band, as no saddle converged, so it's rough, and more often too high than too low."]}, "run_times": ["further relaxations at one charge, in r²SCAN at the searches' cutoff, in our DFT code, 2 runs (106 atoms): 162 to 195 s each on one H100.", "a stretch of the search for hops, in r²SCAN at the searches' cutoff, in our DFT code, 9 runs (106 atoms): 625 to 2,029 s each on one H100.", "searches for saddles and their ends with a learned potential, and not DFT, 6 runs (106 atoms): 264 to 669 s each on one shared H100.", "saddles from proposed paths, in r²SCAN at the searches' cutoff, in our DFT code, 3 runs (106 atoms): 209 to 741 s each on one H100.", "bands that could complete a lower chain, in r²SCAN at the searches' cutoff, in our DFT code (106 atoms): 44 s on one H100.", "relaxations of the film with the guest taken out, in r²SCAN at the searches' cutoff, in our DFT code, 3 runs (105 atoms): 253 to 577 s each on 4 vCPUs (AMD EPYC, AMD EPYC 9755).", "single points in r²SCAN, with the search for lower states, in our DFT code, 9 runs (105 to 106 atoms): 135 to 1,731 s each on 8 vCPUs (AMD EPYC 9755).", "single points in r²SCAN, then r²SCAN+rVV10, then PBEsol, with the search for lower states, in our DFT code, 5 runs (106 atoms): 262 to 329 s each on 8 vCPUs (AMD EPYC 9755).", "single points in HSE06, then DD-PBE0, with the search for lower states, in our DFT code, 5 runs (106 atoms): 30 to 46 s each on one H100."]}